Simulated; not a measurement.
{"formula": "ThTi2O6", "space_group": "C2/c", "property": "Seebeck coefficient against doping and temperature", "of": {"carriers": "electrons"}, "method": {"name": "Boltzmann equation at a constant relaxation time, on r²SCAN's bands with spin–orbit coupling", "program": "The DFT code and BoltzTraP2 26.3.1", "known_error": "In our only tests with gaps over 1 eV in r²SCAN, on three oxides and TiCoSb, whose gaps reach 2.2 eV, it fell short of all 14 measured coefficients, typically by a third."}, "notes": ["BoltzTraP2 interpolated the bands from 194 k-points that symmetry leaves distinct, and misses further points near the edges by about 2 meV.", "Each mass is that of one parabolic band with as many electrons and the same conductivity or Seebeck coefficient.", "The values without an axis are for grains of all orientations side by side. In so low a symmetry the axes are the conductivity's principal ones, which are found anew at each doping and temperature.", "While one sign of carrier conducts, the coefficient depends on how the relaxation time changes with energy, and not on its length. The second set of values has scattering in proportion to the density of states, which in doped crystals missed measurements by more, nearly always falling short, and sometimes had the wrong sign.", "Doping only moves the Fermi level in the static crystal's bands, which is crude at 10²¹ per cm³. Phonon drag and polarons are left out, and whether the crystal can be so doped or so heated isn't calculated.", "The remaining notes are on the crystal's structure and ground state.", "In a wide-gap oxide of Ti, V, Nb, Ta, Mo or W, the gap in r²SCAN is typically 0 to 15% below the measured edge of absorption, by our tests."], "caution": "Some of these results are doubtful; see the notes after them.", "values": {"net_doping_per_cm3": [1e+18, 1e+19, 1e+20, 1e+21], "seebeck_coefficient_microvolt_per_K": {"300 K": [-744, -546, -349, -163], "600 K": [-821, -623, -425, -229], "900 K": [-862, -664, -465, -268]}, "seebeck_coefficient_with_scattering_by_density_of_states_microvolt_per_K": {"300 K": [-677, -478, -282, -97], "600 K": [-774, -576, -378, -186], "900 K": [-830, -632, -434, -239]}, "seebeck_coefficient_by_axis_microvolt_per_K": {"best conducting": {"300 K": [-727, -529, -332, -145], "600 K": [-808, -610, -412, -216], "900 K": [-853, -655, -457, -260]}, "second": {"300 K": [-756, -557, -360, -173], "600 K": [-847, -648, -450, -252], "900 K": [-882, -684, -485, -287]}, "third": {"300 K": [-786, -587, -390, -198], "600 K": [-825, -626, -428, -230], "900 K": [-858, -659, -461, -262]}}, "conductivity_over_relaxation_time_1e18_per_ohm_m_s": {"300 K": [0.0053, 0.053, 0.52, 4.4], "600 K": [0.003, 0.029, 0.29, 2.7], "900 K": [0.0021, 0.021, 0.21, 2.0]}, "conductivity_over_relaxation_time_by_axis_1e18_per_ohm_m_s": {"best conducting": {"300 K": [0.0096, 0.096, 0.94, 7.5], "600 K": [0.0047, 0.047, 0.46, 4.2], "900 K": [0.0031, 0.031, 0.31, 2.9]}, "second": {"300 K": [0.0034, 0.034, 0.34, 3.0], "600 K": [0.0021, 0.021, 0.21, 2.0], "900 K": [0.0017, 0.017, 0.17, 1.6]}, "third": {"300 K": [0.003, 0.03, 0.3, 2.9], "600 K": [0.002, 0.02, 0.2, 1.9], "900 K": [0.0014, 0.014, 0.14, 1.3]}}, "fermi_level_above_the_conduction_band_bottom_eV": {"300 K": [-0.17, -0.11, -0.05, 0.02], "600 K": [-0.4, -0.28, -0.16, -0.04], "900 K": [-0.65, -0.47, -0.29, -0.11]}, "conductivity_mass_in_electron_masses": {"300 K": [5.3, 5.3, 5.4, 6.3], "600 K": [9.5, 9.6, 9.6, 10], "900 K": [14, 14, 14, 14]}, "seebeck_mass_in_electron_masses": {"300 K": [7.0, 7.0, 7.0, 6.9], "600 K": [6.3, 6.3, 6.3, 6.1], "900 K": [5.8, 5.8, 5.8, 5.7]}, "highest_power_factor_over_relaxation_time_1e10_W_per_m_K2_s": {"300 K": 12, "600 K": 14, "900 K": 14}, "doping_at_that_power_factor_per_cm3": {"300 K": 8e+20, "600 K": 1e+21, "900 K": 1e+21}, "seebeck_coefficient_at_that_power_factor_microvolt_per_K": {"300 K": -177, "600 K": -229, "900 K": -268}, "gap_of_these_bands_eV": 3.63}, "structure": {"cell": {"a": 10.824, "b": 8.594, "c": 5.199, "beta": 115.1}, "sites": [["Th", "4e", 0, 0.1904, 0.25], ["Ti", "8f", 0.2308, 0.4182, 0.9409], ["O", "8f", 0.1369, 0.0413, 0.6524], ["O", "8f", 0.1406, 0.2577, 0.0317], ["O", "8f", 0.1395, 0.411, 0.5326]], "relaxed_in": "r²SCAN", "starting_structure": "a measured one from the Crystallography Open Database"}, "ground_state": {"method": "r²SCAN", "program": "dft", "energy_above_hull_meV_per_atom": 2, "magnetic_order": "none"}, "notes_on_the_results": {"notes": ["The electrons are so heavy that they may hop rather than move in bands, which the calculation assumes.", "The bands have a gap of 3.63 eV, against a gap of 3.66 eV without spin–orbit coupling. r²SCAN puts empty f bands too low and filled ones too high, so these results would be unreliable if the narrow f bands of Th lay near a band edge, which this calculation doesn't tell.", "Within 0.3 eV of their bottom, the conduction bands have minima at a point near k = (0.43, 0, −0.39) (2 valleys), at the zone-boundary point k = (0, 0, 0.5) (one valley, 0.04 eV higher), at a point near k = (0.23, 0, −0.08) (2 valleys, 0.22 eV higher), at the zone-boundary point k = (0.5, 0.5, −0.5) (2 valleys, 0.22 eV higher) and further off at other points. Here k is in the reciprocal axes of the conventional cell. Valleys with a barrier of under 15 meV between them count as one.", "The highest power factor is sought among the dopings of 10¹⁷ to 10²¹ per cm³ that give the coefficient the carriers' own sign, and leave the Fermi level within 0.5 eV of the gap. At 600 and 900 K it is still rising at one of those limits."]}, "run_times": {"this_property": ["r²SCAN+SOC single point with band energies, 2 runs (18 atoms, 45 k-points): 28 s (bands at 56 k-points) and 65 s (bands at 178 k-points) on 16 vCPUs (AMD EPYC).", "BoltzTraP2, band interpolation and Boltzmann transport (18 atoms, 25 bands, 194 irreducible k-points): 10 s on 4 vCPUs (Intel Xeon).", "BoltzTraP2, band interpolation and search for valleys (18 atoms, 25 bands, 194 irreducible k-points): 3 s on 4 vCPUs (Intel Xeon).", "Together these used 26 vCPU-minutes."]}}